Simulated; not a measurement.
{"step": "Mo((CH3)3CN)2(N(CH3)2)2* → Mo((CH3)3CN)2(N(CH3)2)* + N(CH3)2*", "covered_by": "B*, 42 in the cell, or 24.0 a nm²", "face": "Mo(110)", "about": "Part of a network of reactions for the thermal atomic layer deposition of Mo on itself. The slab was cut from the crystal at rev-vdW-DF2's lattice (a = 3.149 Å), and is 6.7 Å thick, with its lowest 50% of atoms held. In rev-vdW-DF2's tests of this slab with Cl, CO and an adatom, a finer k-mesh than the energies' moved an energy of adsorption by up to 0.03 eV (1.5%), a wider cell (where the site was the same) by 0.02 eV (0.8%), and more held layers by 0.02 eV (0.9%), where the percentages are of those energies' mean size. ", "method": "Plane-wave PAW DFT in our DFT code. rev-vdW-DF2 made the structures and vibrations, from starts that learned potentials proposed, and r²SCAN+rVV10, optB88-vdW and RPBE are single points on those structures. optB88-vdW is close kin to rev-vdW-DF2, so their agreement shows little. RPBE has no dispersion, so it binds large fragments too weakly, to the slab and to each other. A star marks what is adsorbed. Energies are electronic, with no zero-point energy unless they say so. PET-MAD ran with D3 dispersion. The slab is Mo100, with its lowest 50 atoms held, in a cell of 1.75 nm² by 30 Å, with a dipole correction. Its k-mesh is 2×2 shifted for structures and 3×3 for energies, which are extrapolated from a Gaussian smearing of 0.2 eV. Each energy had a search for lower electronic states. rev-vdW-DF2's also tested for a magnet, and the other methods have spin only where it found one. In a bond or a structure the slab's atoms are marked (s) and the layer's (l), and z is from the slab's highest atom under the layer alone. Atoms count as bonded within 1.22 times the sum of their covalent radii plus 0.1 Å, and hollows of different stacking aren't told apart. Wavenumbers are with the slab held still, so by the reduced mass the stretch of a bond to one of its atoms is too low, by up to about half where that atom is much the lighter. The layer is held still too, so the stretch of a heavy atom's bond to one of its light atoms can be several times too low. The layer serves as the surface. Its atoms stay near their places in the lowest arrangement found in which all touch the slab, and none of the slab's moves by over about 1.8 Å. Each energy is taken against that layer alone. Whatever the equation names is added to the whole layer. Whether such a layer would form, or last at a process's temperature, isn't tested here. Each reactant and product is at its lowest found, in a cell of its own with the whole layer. But Mo((CH3)3CN)2(N(CH3)2)2* was sought by landing the free molecule, so a lower form may lie behind a barrier. A path may pass through such a form, and the values still count from the given one.", "the_layer_alone_in_rev-vdW-DF2": {"copies_by_their_bonds": {"B to 3 Mo": 34, "B to 4 Mo": 5, "B to 1 Mo": 3}, "contacts_of_bonding_length_between_copies": {"B–B": 69}}, "search": "The learned potential PET-MAD began 18 scans and 40 guesses with the bonds half made, and refined the lowest. Another search began from a low pose of Mo((CH3)3CN)2(N(CH3)2)2* that DFT had relaxed. DFT tried only the lowest few paths, and a lower one may exist. Moves between sites are taken to be faster than the step.", "known_errors": ["Against 15 barriers of small molecules on Ru, Rh, Ir and NiAl, derived from measurements (three are those of functionals that match molecular beams, one of them RPBE), the mean absolute error was 0.41 eV (46% of the mean size) in rev-vdW-DF2, 0.50 (55%) in r²SCAN+rVV10, 0.35 (39%) in optB88-vdW and 0.16 (18%) in RPBE. On average rev-vdW-DF2 put the 7 from the gas 0.56 eV (77%) too low, the 5 splittings on the surface 0.29 eV (31%) too low and the 3 recombinations 0.28 eV (22%) too high. In rev-vdW-DF2, 29 differences between them of over 0.2 eV (0.87 on average) were 58% off, and 86% had the right sign. So rev-vdW-DF2 missed our pass mark (0.2 eV and 25%, with differences under 50% off and 85% right in sign). RPBE met it. Trends between faces are barely tested. No measured case had a halogen, a precursor or a large ligand, or was on Mo or a silicide.", "In all 26 whole reactions that were checked against tabulated enthalpies (of metal halides, carbonyls and RuO₄), all four methods put the way from the gaseous precursor to the film too far uphill, by a mean 1.6 to 1.9 eV a molecule (47% to 57% of the mean size). Their spread doesn't show this error, and how it's shared among the steps is unknown.", "That check is of clean faces. Among spectators only two values were checked, water's binding among O on Ru and CO's barrier to burning among O on Rh (with 0.44 of a layer, against the measured 0.5), and the mean absolute error was 0.18 eV (20% of the mean size) in rev-vdW-DF2, 0.33 (37%) in r²SCAN+rVV10, 0.18 (21%) in optB88-vdW and 0.27 (30%) in RPBE. These are too few for a pass.", "A lower arrangement may exist. A fragment that is no step's reactant has seldom had such a start.", "Of 161 random states and tops on covered faces, a search twice as long from another seed found one lower by over 0.1 eV for 29 (18%), by 1.12 eV at most, and only a higher one for 25. It found one for 1 of the 2 that had none.", "In 14 random cases with no spin in the narrower cells, VASP's r²SCAN+rVV10 gave the saddles' heights over their two ends within 0.008 eV of this program's on average (1.0% of their mean size), and 0.04 eV at worst."], "outcome": "The top is a saddle that was converged on DFT's forces, with a negative curvature along its mode. DFT relaxations from its two sides gave the structures before and after it. Those could stop at 0.05 eV/Å, so either may be a shelf and no true minimum.", "top_above_the_reactants_eV": {"covered": {"rev-vdW-DF2": 0.32, "r²SCAN+rVV10": 0.35, "optB88-vdW": 0.34, "RPBE": 0.29, "range": "0.06 eV, 18% of their mean size (0.03 eV without RPBE)"}, "clean": {"rev-vdW-DF2": 0.71, "r²SCAN+rVV10": 0.74, "optB88-vdW": 0.68, "RPBE": 0.64}}, "top_above_the_free_molecule_eV": {"covered": {"rev-vdW-DF2": -3.96, "r²SCAN+rVV10": -4.03, "optB88-vdW": -3.96, "RPBE": -0.33, "range": "3.70 eV, 121% of their mean size (0.07 eV without RPBE)", "signs": "agree"}, "clean": {"rev-vdW-DF2": -3.97, "r²SCAN+rVV10": -4.54, "optB88-vdW": -4.01, "RPBE": 0.21}}, "rise_of_the_top_from_the_clean_face_eV": {"rev-vdW-DF2": 0.01, "r²SCAN+rVV10": 0.51, "optB88-vdW": 0.04, "RPBE": -0.53, "range": "1.04 eV, 382% of their mean size (0.50 eV without RPBE)", "signs": "differ, but only by RPBE's"}, "rates": {"about": "By transition-state theory, at kT/h over the highest in free energy of the top and the two sides, with no tunnelling, diffusion or count of equivalent paths. Where two fragments meet, a constant is per site, and is to be multiplied by both coverages. The adsorbate's atoms vibrate harmonically on a rigid slab, with imaginary modes and those under 50 cm⁻¹ raised to that, which understates the entropy of what is loosely bound. They leave out the layer's own vibrations and the entropy of its arrangements. The products apart have no energy here, so no rise to them is counted.", "°C": [200, 300, 400], "forward": {"rev-vdW-DF2_zero_point_change_to_the_top_eV": -0.04, "rev-vdW-DF2_prefactor_over_the_top_at_300_°C_per_s": "1.0e+13", "log10_rate_constant_per_s": {"rev-vdW-DF2": [10.0, 10.6, 11.0], "r²SCAN+rVV10": [9.6, 10.3, 10.7], "optB88-vdW": [9.7, 10.3, 10.7], "RPBE": [10.3, 10.8, 11.2], "range": [0.7, 0.5, 0.5], "range_without_RPBE": [0.4, 0.3, 0.3]}}, "from_the_gas": {"about": "Of an ideal gas that is trapped at every collision, and then either leaves or takes this step, on 15 sites a nm².", "collisions_per_site_and_s_at_10_Pa": [4500.0, 4100.0, 3700.0], "log10_chance_per_collision": {"rev-vdW-DF2": [0.0, 0.0, 0.0], "r²SCAN+rVV10": [0.0, 0.0, 0.0], "optB88-vdW": [0.0, 0.0, 0.0], "RPBE": [-10.7, -11.0, -11.1], "range": [10.7, 11.0, 11.1], "range_without_RPBE": [0.0, 0.0, 0.0]}}}, "in_rev-vdW-DF2": {"apart": {"Mo((CH3)3CN)2(N(CH3)2)2*": "Mo to 7 B; N to 1 B (×3)"}, "along_the_path": {"before": {"eV_against_the_top_on_the_structures_mesh": -0.31, "parting_Mo1–N43_Å": 2.24, "bonded": "Mo to 7 B; N to 1 B (×3)"}, "top": {"eV_against_the_top_on_the_structures_mesh": 0.0, "parting_Mo1–N43_Å": 2.65, "bonded": "Mo to 7 B; N to 1 B (×3)"}, "after": {"eV_against_the_top_on_the_structures_mesh": -0.7, "parting_Mo1–N43_Å": 3.18, "bonded": "Mo to 7 B; N to 1 B (×2); N to 2 B"}}, "at_the_top": {"bonds_to_the_slab_Å": {"Mo1–B(l)": [2.33, 2.37, 2.48, 2.48, 2.5, 2.58, 2.75], "N29–B(l)": [1.49], "N34–B(l)": [1.55], "N43–B(l)": [1.57]}, "own_bonds_Å": {"C2–C6": 1.54, "C6–C7": 1.54, "C6–C11": 1.54, "Mo1–N15": 1.77, "C6–N15": 1.46, "C16–C20": 1.55, "C20–C21": 1.53, "C20–C25": 1.55, "Mo1–N29": 2.08, "C20–N29": 1.48, "Mo1–N34": 2.23, "C30–N34": 1.47, "N34–C35": 1.48, "Mo1–N43": 2.65, "C39–N43": 1.47, "N43–C44": 1.46}, "bader_charge_e": -0.79, "bader_charges_e": {"Mo1": 1.76, "C2": 0.03, "C6": 0.37, "C7": 0.02, "C11": 0.03, "N15": -0.98, "C16": 0.02, "C20": 0.35, "C21": 0.03, "C25": 0.02, "N29": -1.4, "C30": 0.3, "N34": -1.3, "C35": 0.28, "C39": 0.31, "N43": -1.27, "C44": 0.32}, "work_function_eV": {"the_layer_alone": 5.47, "with_it": 3.98}, "wavenumbers_cm-1": "246i 53 60 69 80 81 93 123 131 149 161 165 177 199 207 218 221 228 229 242 245 254 256 267 273 281 290 294 306 321 338 342 352 363 368 369 376 383 387 412 477 497 505 512 531 532 561 566 694 774 784 884 890 901 906 925 926 931 934 952 1000 1004 1006 1007 1015 1032 1065 1067 1092 1110 1126 1129 1156 1158 1168 1170 1174 1186 1216 1221 1231 1336 1338 1340 1345 1369 1372 1375 1386 1404 1407 1409 1410 1417 1419 1421 1422 1426 1428 1431 1434 1436 1437 1440 1443 1449 1452 1456 1457 1467 1470 2911 2915 2921 2935 2943 2944 2946 2948 2953 2957 2965 2982 3005 3007 3009 3009 3012 3013 3018 3024 3026 3043 3048 3051 3053 3053 3073 3074 3080 3103", "structure_Å": "Mo1 0.00 0.00 3.19; C2 -0.30 -2.87 6.13; H3 -0.81 -3.37 6.97; H4 0.60 -2.37 6.53; H5 0.00 -3.65 5.41; C6 -1.26 -1.86 5.49; C7 -2.39 -2.65 4.80; H8 -2.80 -3.39 5.51; H9 -3.22 -2.00 4.48; H10 -2.01 -3.19 3.92; C11 -1.81 -0.97 6.62; H12 -2.37 -1.60 7.33; H13 -2.48 -0.19 6.26; H14 -0.98 -0.49 7.17; N15 -0.57 -1.03 4.51; C16 0.97 3.79 5.07; H17 1.37 4.31 5.95; H18 -0.12 3.84 5.12; H19 1.31 4.34 4.17; C20 1.49 2.33 5.06; C21 0.93 1.59 6.27; H22 -0.17 1.56 6.24; H23 1.24 2.08 7.20; H24 1.29 0.55 6.29; C25 3.03 2.42 5.17; H26 3.30 3.06 6.02; H27 3.47 2.87 4.26; H28 3.49 1.44 5.33; N29 1.11 1.65 3.81; C30 -1.84 2.50 3.68; H31 -2.77 3.05 3.45; H32 -1.78 2.35 4.77; H33 -0.99 3.09 3.34; N34 -1.88 1.18 3.02; C35 -3.09 0.51 3.52; H36 -3.04 0.43 4.61; H37 -3.20 -0.48 3.08; H38 -3.97 1.12 3.26; C39 1.95 -2.82 3.65; H40 1.09 -3.27 3.15; H41 1.76 -2.75 4.73; H42 2.84 -3.46 3.50; N43 2.20 -1.47 3.14; C44 3.18 -0.76 3.98; H45 3.39 0.22 3.56; H46 2.76 -0.66 4.99; H47 4.12 -1.34 4.04; B(l) 1.61 -1.00 1.77; B(l) 0.04 -1.67 1.36; B(l) 0.22 1.62 1.30; B(l) 1.49 2.19 2.47; B(l) -1.39 0.93 1.57; B(l) 1.67 0.78 1.38; B(l) -1.44 -0.87 1.36"}}, "run_times": ["a search for a fragment's layers with the learned potential PET-MAD (142 atoms): 2,885 s on 16 vCPUs (AMD EPYC).", "anneals by molecular dynamics, and relaxations with a learned potential, and not DFT (142 atoms): 61 s on one shared H100.", "relaxations with a learned potential, and not DFT (142 atoms): 2 s on one shared H100.", "rev-vdW-DF2 relaxation of a slab in our DFT code, 4 runs (142 atoms): 243 to 473 s each on 16 vCPUs (AMD EPYC).", "rev-vdW-DF2 single point on a slab in our DFT code, with a search for lower electronic states, 2 runs (142 atoms): 94 to 507 s each on 16 vCPUs (AMD EPYC).", "a search for a fragment's poses with the learned potential PET-MAD (189 atoms): 2,707 s on 16 vCPUs (AMD EPYC).", "a search for a step's saddles with the learned potential PET-MAD, 2 runs (189 atoms): 4,410 to 4,593 s each on 16 vCPUs (AMD EPYC, Intel Xeon).", "rev-vdW-DF2 search for a saddle and its ends in our DFT code, with the learned potential PET-MAD choosing the steps, 2 runs (189 atoms): 2,208 to 2,562 s each on 16 vCPUs (AMD EPYC).", "a run of our DFT code that needed more memory, 2 runs (142 to 189 atoms): 271 to 443 s each on 16 vCPUs (AMD EPYC, Intel Xeon).", "rev-vdW-DF2 single point on a slab in our DFT code, with a search for lower electronic states, 2 runs (142 to 189 atoms): 409 to 530 s each on 32 vCPUs (AMD EPYC).", "r²SCAN+rVV10 single point on a slab in our DFT code, with a search for lower electronic states, 2 runs (142 to 189 atoms): 440 to 563 s each on 16 vCPUs (AMD EPYC).", "optB88-vdW single point on a slab in our DFT code, with a search for lower electronic states, 2 runs (142 to 189 atoms): 183 to 207 s each on 16 vCPUs (AMD EPYC).", "RPBE single point on a slab in our DFT code, with a search for lower electronic states, 2 runs (142 to 189 atoms): 192 to 194 s each on 16 vCPUs (AMD EPYC).", "rev-vdW-DF2 force constants of an adsorbate by finite differences in our DFT code, 8 runs (189 atoms): 1,963 to 6,676 s each on 16 vCPUs (AMD EPYC, Intel Xeon)."]}